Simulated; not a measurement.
{"formula": "RhPtAgSn", "space_group": "F-43m", "property": "Mössbauer parameters", "of": {"nucleus": "119Sn"}, "method": {"name": "r²SCAN", "program": "dft", "known_error": "In our tests its isomer shifts missed 27 measured ones by 0.12 mm/s on average, and its splittings were typically a quarter off, and too large for tin(II)."}, "notes": ["The parameters are for atoms at rest. Velocities are for the γ ray of 23.87 keV.", "The isomer shift is against CaSnO₃ or SnO₂, from the density at the nucleus by a straight line that is fitted to the measured shifts of 27 sites. How well it ranks similar crystals hasn't been tested.", "The values leave out spin–orbit coupling."], "structure": {"cell": {"a": 6.4}, "sites": [["Rh", "4a", 0, 0, 0], ["Pt", "4b", 0.5, 0.5, 0.5], ["Ag", "4c", 0.25, 0.25, 0.25], ["Sn", "4d", 0.75, 0.75, 0.75]], "relaxed_in": "r²SCAN", "starting_structure": "a calculated one from the Alexandria database"}, "values": {"sites": {"Sn": {"isomer_shift_mm_per_s": 1.29, "quadrupole_splitting_mm_per_s": 0}}}, "ground_state": {"method": "r²SCAN", "program": "dft", "energy_above_hull_meV_per_atom": 83, "magnetic_order": "none"}, "notes_on_the_results": {"notes": ["By Löwdin's projections, Sn's valence shell holds 1.36 s and 2.81 p electrons. These counts move charge from anions to cations, so they compare only between sites with like neighbours, and to about 0.03 electron. In a few test crystals an s electron was worth about +3.6 mm/s of shift, and a p electron −0.4."]}, "run_times": {"this_property": ["r²SCAN single point with electric field gradients, 2 runs (4 atoms): 35 s (18×18×18 k-mesh) and 41 s (25×25×25 k-mesh) on 4 vCPUs (Intel Xeon).", "r²SCAN single point (4 atoms, 15×15×15 k-mesh): 20 s on 4 vCPUs (Intel Xeon).", "Together these used 6.4 vCPU-minutes."]}}